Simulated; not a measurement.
{"formula": "V2O3", "space_group": "C2/c", "property": "magnetic ordering temperature, exchange couplings and magnons", "method": {"name": "r²SCAN linear response, with a classical Monte Carlo", "program": "The DFT code and UppASD 6.0.2"}, "notes": ["These values belong to the calculated collinear order, which may well not be the real one, and another order would have others.", "The spins are turned slightly, with all the electrons free to relax, and the energy is mapped on E = −Σ J e·e over pairs of unit vectors, so a positive J favours parallel spins.", "The response leaves out the U with which the crystal was relaxed.", "The Curie–Weiss temperature is much rougher than an ordering temperature, and can have the wrong sign where couplings compete.", "A coupling's neighbours are the number of such pairs that an atom of its first site has, on average.", "With the same couplings, quantum spins S would have mean-field and Curie–Weiss temperatures (S + 1)/S times as large as these classical ones.", "The remaining notes are on the crystal's structure and ground state.", "In our tests on oxides, the gap in r²SCAN with a U missed measured ones by 0.5 eV on average, and was about as often too wide as too narrow.", "r²SCAN+U can choose the wrong magnetic order, or give one to a crystal that really has none."], "caution": "Some of these results are doubtful; see the notes after them.", "structure": {"cell": {"a": 8.631, "b": 5.074, "c": 5.545, "beta": 123.34}, "sites": [["V", "8f", 0.0955, 0.2469, 0.0482], ["O", "4e", 0, 0.0696, 0.25], ["O", "8f", 0.1527, 0.4, 0.7579]], "relaxed_in": "r²SCAN+U (U = 1 eV on V)", "starting_structure": "a measured one from the Crystallography Open Database"}, "values": {"neel_temperature_K": 263, "mean_field_temperature_K": 428, "curie_weiss_temperature_K": -92, "model_keeps_the_order": true, "magnon_bandwidth_meV": 164, "fastest_magnon_speed_km_per_s": 27, "slowest_magnon_speed_km_per_s": 17, "mean_spins_with_what_they_induce_μB": {"V": 1.81}, "chief_couplings": [{"pair": "V–V", "distance_Å": 2.77, "neighbours": 1, "spins": "parallel", "J_meV": 10.1}, {"pair": "V–V", "distance_Å": 2.88, "neighbours": 1, "spins": "opposed", "J_meV": -38.7}, {"pair": "V–V", "distance_Å": 2.94, "neighbours": 1, "spins": "opposed", "J_meV": -34.5}, {"pair": "V–V", "distance_Å": 2.99, "neighbours": 1, "spins": "parallel", "J_meV": 1.0}, {"pair": "V–V", "distance_Å": 3.43, "neighbours": 1, "spins": "parallel", "J_meV": 16.4}, {"pair": "V–V", "distance_Å": 3.46, "neighbours": 2, "spins": "opposed", "J_meV": 3.5}, {"pair": "V–V", "distance_Å": 3.63, "neighbours": 2, "spins": "parallel", "J_meV": 7.7}, {"pair": "V–V", "distance_Å": 3.74, "neighbours": 2, "spins": "opposed", "J_meV": -4.6}, {"pair": "V–V", "distance_Å": 3.78, "neighbours": 2, "spins": "opposed", "J_meV": 5.6}]}, "measured": ["The measured magnetic order is antiferromagnetic, in alternating ferromagnetic layers normal to the 5.0 Å axis, at 77 K, by neutron diffraction, on a powder and single crystals (Moon, Journal of Applied Physics, 1970).", "The measured Néel temperature is about 154 K, on cooling, against 170 K on warming, by neutron diffraction, on a powder and single crystals (Moon, Journal of Applied Physics, 1970).", "A real order can be non-collinear, or repeat over a longer distance than any of the few arrangements that are calculated.", "Measured on V2O3 (phase not stated): Curie-Weiss temperature -600 K (metallic phase above 168 K, magnetic susceptibility).", "Measured on V2O3 (R-3c): Curie-Weiss temperature -600 K (powder, metallic state, below 400 K).", "Measured: Néel temperature 150 K (monoclinic, approximate, first-order, coincides with insulator-metal and structural transition).", "Measured: Néel temperature 170 K (monoclinic, approximate; coincides with first-order monoclinic-corundum transition).", "Measured: Néel temperature 150 K (monoclinic, approximate, first-order transition with monoclinic distortion)."], "ground_state": {"method": "r²SCAN+U", "program": "dft", "energy_above_hull_meV_per_atom": 0, "magnetic_order": "antiferromagnetic", "kind_of_order_is_decided_in_this_method": false}, "notes_on_the_results": {"notes": ["In this calculation it is an insulator, with a gap of 0.12 eV. That is judged on a k-mesh, between whose points so narrow a gap may close.", "All of one atom's couplings add up to: V +111 meV. In such a sum each counts as positive where it favours this order. The model fades them out between 7 and 14 Å, and each sum is of the faded ones, though the chief couplings are given whole. In the model, parallel spins lie 67 meV per spin above this order, with the structure held.", "In the model this order is stable against every small turn, so no spiral, canting or other order lies lower.", "The magnons are from linear spin-wave theory without anisotropy. The highest magnons lie above this calculation's gap of about 0.12 eV, though the theory assumes that they lie far below the electrons' own excitations. So their bandwidth may be far too high.", "The response is on a k-mesh of 450 points, with a smearing of 0.1 eV. The DFT code warned that this smearing is too wide for a gap on that mesh, so the couplings may be far from those at 0 K.", "The remaining notes are on the crystal's structure and ground state.", "The magnetic order is undecided, since the states that were compared may fill their orbitals differently.", "Against the structure on which the magnetic orders were first compared, the lowest one's relaxation strains the crystal by up to 2.5% and shifts atoms by up to 0.07 Å."]}, "run_times": {"this_property": ["r²SCAN single point (20 atoms, 72 k-points, spin-polarised, light settings): 16 s on 16 vCPUs (AMD EPYC).", "r²SCAN single point with exchange couplings (20 atoms, 450 k-points, spin-polarised): 92 min on 16 vCPUs (Intel Xeon).", "UppASD, classical Heisenberg Monte Carlo temperature scan with the model's ground state and spin waves (8 spins and 1,852 couplings per cell, supercells of some thousands of spins): 4.7 min on 2 vCPUs (AMD EPYC).", "Together these used 25 vCPU-hours."]}}